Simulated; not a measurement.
{"formula": "ScPdAu", "space_group": "I4mm", "property": "optical response and colour of a metal", "method": {"name": "r²SCAN", "program": "dft", "known_error": "In our tests on 21 metals, its reflectance near 633 nm missed the measured one by 4 percentage points in the median, but by 19 to 28 in copper, TiN and AuAl₂, and in an earlier test by 38 in VN."}, "notes": ["The spectrum is that of independent particles, without local fields or spin–orbit coupling. The free electrons' damping isn't calculated, but taken as 0.1 eV. The transitions between bands are smeared by 0.1 eV, and their lifetimes, which would smooth peaks and dips, are left out.", "A reflectance is a flat surface's at normal incidence, and the colour is that of its mirror reflection in daylight. They and ε are means over polarisations. The film is free-standing and has that mean ε, and the sunlight is AM1.5G. The sphere is far smaller than the wavelength, and a value for a range is a mean over photon energy. The dip is the lowest clear local minimum from 390 to 750 nm, and its place is only rough.", "r²SCAN puts the filled d bands of Au too high, so any transitions from them begin too low, in a true metal by some tenths of an eV.", "The lowest plasmon is taken as the first energy at which ε₁ rises through zero with an ε₂ under 2, or under 5 if that zero is sharp. The strongest peak of energy loss can lie far higher. Over 8 eV ε₁ often grazes zero, so the plasmon can be many eV wide, and another zero could have counted. Its energy hasn't been tested against measurement."], "structure": {"cell": {"a": 3.465, "c": 8.779}, "sites": [["Sc", "2a", 0, 0, 0], ["Pd", "2a", 0, 0, 0.3436], ["Au", "2a", 0, 0, 0.6679]], "relaxed_in": "r²SCAN", "starting_structure": "a calculated one from the Alexandria database"}, "values": {"unscreened_plasma_energy_of_free_electrons_eV": 4.49, "least_unscreened_plasma_energy_over_polarisations_eV": 4.38, "polarisation_of_plasmon_and_onset": "none, as they are those of the mean ε", "lowest_plasmon_eV": 10.89, "interband_onset_eV": null, "reflectance_percent": {"450 nm": 40, "550 nm": 37, "633 nm": 26, "650 nm": 27}, "permittivity_at_633_nm": {"ε1": 5.0, "ε2": 5.3}, "dip_in_reflectance": {"wavelength_nm": 640, "reflectance_percent": 26}, "interband_ε2": {"0.5 eV": 19, "0.75 eV": 29, "1 eV": 29, "1.25 eV": 25, "1.5 eV": 12, "2 eV": 5.3, "3 eV": 12, "5 eV": 11}, "colour_CIELAB": {"L*": 66, "a*": -10, "b*": -6, "C*": 12}, "sunlight_absorbed_by_an_opaque_piece_percent": 50, "daylight_through_a_10_nm_film_percent": 41, "width_of_hyperbolic_range_eV": 0.0, "absorption_of_a_small_sphere_in_water_um2_per_um3": {"400 to 700 nm": 13, "700 to 1350 nm": 9.7}, "mean_interband_ε2_from_800_to_2500_nm": 24}, "ground_state": {"method": "r²SCAN", "program": "dft", "energy_above_hull_meV_per_atom": 21, "magnetic_order": "none"}, "notes_on_the_results": {"notes": ["The free electrons' plasma energy is 4.49 eV (4.4 across c and 4.7 along c). The mean ε₁ first rises through zero at 1.79 eV, but with an ε₂ of 5.7 that is too damped to count as a plasmon. The lowest zero that is sharp, or has little loss, is the plasmon at 10.89 eV.", "Up to 8 eV, the mean ε₂ of the transitions between bands has local peaks of 31 at 0.9 eV and 21 at 4.6 eV. It is already over 1 at 0.3 eV, the lowest energy that is looked at, so no onset is given. A clear window, in which it stays under 1 just above the plasmon, is looked for only where the plasmon lies under 5 eV.", "Between 0.5 and 5 eV, a small sphere of it in water absorbs with its most prominent peak at 1.78 eV, where its cross-section for each volume is 23 μm² per μm³ and ε is −2.5 + 6.5i for the polarisation that absorbs most. By 5 eV that cross-section has risen further, to 40. The sphere's plasmon needs ε₁ near −3.5 and a small ε₂.", "From 1.61 eV to 1.85 eV, ε₁ is negative for one polarisation and positive for another, and that is the widest of several such stretches. But to count as hyperbolic it has to be larger in size than ε₂ in both, and no such range is 0.05 eV wide. Within that stretch it comes nearest at 1.73 eV, where ε is −4.2 + 7.3i across c and 2.7 + 4.9i along c."]}, "run_times": {"this_property": ["r²SCAN single point with independent-particle optics (3 atoms, 1,125 k-points, 52 bands, k·p interpolation between the k-points): 22 s on 4 vCPUs (AMD EPYC)."]}}